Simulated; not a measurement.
{"film": "phosphosilicate glass with one P to eight Si", "guest": "Sr", "method": "Plane-wave PAW DFT in our DFT code, at Γ, in fixed periodic cells with one added atom of the guest. Many starts were proposed by a learned potential, and r²SCAN found every structure here, with a cutoff of 330 eV, coarse grids and a held total spin. Energies are single points at those structures, with a free spin and the program's search for lower electronic states, in r²SCAN, r²SCAN+rVV10 and PBEsol at 570 eV, and in HSE06 and DD-PBE0 at 510 eV. (The cutoffs are smooth, and the program's warnings quote their upper ends, 10% higher.) Another method may prefer another site, spin or path than r²SCAN's. DD-PBE0 is PBE0 with 1/ε∞ of exact exchange, here 0.46. A full shell with a wide gap was tested for a magnetic state only in r²SCAN. There is no spin–orbit coupling, and no thermal or zero-point term. A cell's highest filled and lowest empty Kohn–Sham levels are given where they lie at the guest, shifted for its images, which can put them outside the gap.", "cells": "The film is modelled by 5 periodic cells, with no surface, which were chosen from 12 for a low energy and a wide gap. Each was built from chosen groups, with no dangling bond, by Wooten, Winer and Weaire's bond switching on our own rough springs, at a chosen 2.2 g/cm³, so its chemistry is assumed, and a deposited film has more defects. The learned potential PET-MAD-S 1.6 then relaxed each, with or without a brief anneal, and kept whichever of 50 or more local disturbances lowered it, and r²SCAN+rVV10 relaxed it to zero stress. This record uses 3 of them.", "check_against_measurements": "We found no measured energy of solution or charge level to check these against. Ten ions' bonds in silica, two silicate glasses and As₂Se₃ were a mean of 3.7% from those in X-ray absorption, and mostly too long, which missed our mark of 3%. The measured ions have compensating charges nearby, which these lack, and six are in a glass of another composition.", "known_errors": "Cells scatter by a median 0.14 eV, and in 10 trials another seed's first search moved the stablest energy by a mean of 0.15 eV (each about 6% of a typical one), and at worst by 0.65 eV. In cells four times as large, 9 energies at charge +1 moved by a mean of 0.02 eV (about 1%), 16 at +2 by 0.10 eV (2%), and 10 at higher charges by 0.25 eV (5%), and at worst by 0.53 eV. About a tenth of charged sites have a potential that is centred away from the guest, and can be further off. VASP's r²SCAN, at the same structures, differed from 21 energies of solution by a mean of 0.04 eV (1.5%). A search twice as hard found a site over 0.1 eV lower for 16 of 81 charges, and ended that much higher for 3. Real films have rarer and deeper sites, and other defects, than a few small cells do, and their density may differ.", "film_alone": {"atoms_in_a_cell": {"Si": 32, "P": 4, "O": 74}, "density_g_per_cm3": 2.31, "r²SCAN_permittivity_at_Γ_as_a_median_of_three_cells": {"static": 4.0, "optical": 2.19}, "gap_at_Γ_eV": {"r²SCAN": 6.0, "r²SCAN+rVV10": 5.88, "PBEsol": 5.3, "HSE06": 7.1, "DD-PBE0": 10.04}}, "definitions": "An energy of solution is that of moving one atom from its own crystal (fcc Sr, relaxed in each semilocal method on a dense mesh), or from the vacuum, to the lowest site found in a cell. Any electrons go to or from the middle of that method's gap. A real contact sets another Fermi level, and each eV higher adds the charge × 1 eV, so a negative energy needn't mean that the metal dissolves. A charge is the whole cell's, and needn't be the guest's oxidation state. Its images are corrected by Kumagai and Oba's scheme. Charges from 0 to +2 were tried. A learned potential relaxed over 100 starts in a cell, in its voids and its bonds, and at each charge r²SCAN relaxed the lowest few and some others. In cell 3 r²SCAN also started from low sites found there for Ca. The guest replaces no atom, so a slow reaction with the film could end lower. A charge has values only if r²SCAN leaves no loose electron, hole or spin in the film in at least half of the cells, though the film's own bonds may take up or give a pair of electrons. A level under 0 or over the gap lies in a band. Two of the film's atoms count as bonded up to 0.33 Å over their covalent radii's sum, unless both are Si, Ge, B or P and they share two or more N, O or C neighbours. A bond is listed as broken or made only if their distance also changes by over 0.5 Å, and a metal's contacts with metals, Si or Ge aren't listed.", "stablest_charge_at_mid-gap": {"r²SCAN": "+2", "r²SCAN+rVV10": "+2", "PBEsol": "+2", "HSE06": "+2", "DD-PBE0": "+2"}, "its_mean_energy_of_solution_eV": {"from_its_crystal": {"r²SCAN": -3.04, "r²SCAN+rVV10": -3.34, "PBEsol": -2.83}, "from_the_free_atom": {"r²SCAN": -4.87, "r²SCAN+rVV10": -5.32, "PBEsol": -4.64, "HSE06": -4.91, "DD-PBE0": -5.76}}, "mean_charge_levels_over_the_valence_edge_eV": {"r²SCAN": {"+2/0": 3.05}, "r²SCAN+rVV10": {"+2/0": 3.03}, "PBEsol": {"+2/0": 2.7}, "HSE06": {"+2/0": 3.96}, "DD-PBE0": {"+2/0": 5.89}}, "methods_agree_on": {"the_stablest_charge": true, "the_sign_from_its_crystal": true, "the_sign_from_the_free_atom": true}, "by_charge": {"0": {"mean_from_its_crystal_eV": {"r²SCAN": -2.95, "r²SCAN+rVV10": -3.16, "PBEsol": -2.73}, "mean_from_the_free_atom_eV": {"r²SCAN": -4.78, "r²SCAN+rVV10": -5.14, "PBEsol": -4.55, "HSE06": -4.08, "DD-PBE0": -4.03}, "r²SCAN_lowest_sites": {"cell 1": {"from_its_crystal_eV": -2.95, "film's_bonds_changed": {"broken": {"P–O": 1}}, "neighbours_Å": "O 2.33, O 2.46, O 2.61, O 2.74, O 2.86, O 2.87, O 3.02, O 3.15", "guest's_Bader_charge_e": 1.7, "cell's_moment_μB": 0, "highest_filled_level": {"over_the_film's_valence_edge_eV": 1.43, "share_on_the_guest": 0.02}, "atoms_within_3.6_Å_of_the_guest_xyz": "O 1.68 0.63 -1.48; O -1.16 1.25 -1.78; O 1.98 -1.28 1.13; O -1.25 -1.12 -2.17; O 1.48 -1.84 -1.62; O -0.37 2.74 0.75; O -2.83 -0.59 0.84; O -1.76 1.23 2.31; P -1.35 0.31 -2.92; P 2.48 -0.52 -2.06; Si -0.74 2.50 2.32; P 3.37 -0.93 0.75"}, "cell 2": {"from_its_crystal_eV": -1.85, "film's_bonds_changed": {"broken": {"P–O": 1}}, "neighbours_Å": "O 2.31, O 2.32, O 2.59, O 2.72, O 3.04, O 3.13", "guest's_Bader_charge_e": 1.69, "cell's_moment_μB": 0, "highest_filled_level": {"over_the_film's_valence_edge_eV": 1.86, "share_on_the_guest": 0.02}, "atoms_within_3.6_Å_of_the_guest_xyz": "O -0.53 -0.65 -2.15; O 1.73 -1.53 0.21; O -1.47 -2.11 -0.34; O 1.78 2.05 0.11; O -0.49 3.00 -0.07; O 2.47 0.29 1.89; P -1.10 -2.07 -2.09; Si 2.58 -1.35 1.50; Si 3.06 1.37 0.86"}, "cell 3": {"from_its_crystal_eV": -4.04, "film's_bonds_changed": {"broken": {"Si–O": 3, "P–O": 1}, "made": {"Si–O": 4}}, "neighbours_Å": "O 2.43, O 2.48, O 2.48, O 2.59, O 2.69, O 2.74, O 2.96", "guest's_Bader_charge_e": 1.71, "cell's_moment_μB": 0, "atoms_within_3.6_Å_of_the_guest_xyz": "O -0.98 0.62 2.14; O 2.22 0.36 -1.02; O -0.17 0.15 -2.47; O -0.31 -2.09 -1.51; O 0.04 2.67 -0.31; O 1.77 1.50 1.47; O -0.59 -2.75 0.92; P -0.29 -1.28 -2.93; Si 1.22 2.90 0.81; O 1.78 -0.79 2.61; Si 0.06 -3.29 -0.49; P 2.68 1.69 -1.51; O -2.31 2.41 -1.09; P -1.01 1.97 2.76"}}}, "+2": {"mean_from_its_crystal_eV": {"r²SCAN": -3.04, "r²SCAN+rVV10": -3.34, "PBEsol": -2.83}, "mean_from_the_free_atom_eV": {"r²SCAN": -4.87, "r²SCAN+rVV10": -5.32, "PBEsol": -4.64, "HSE06": -4.91, "DD-PBE0": -5.76}, "r²SCAN_lowest_sites": {"cell 1": {"from_its_crystal_eV": -2.83, "charge_correction_in_that_eV": 1.7, "film's_bonds_changed": "none", "neighbours_Å": "O 2.33, O 2.63, O 2.64, O 2.75, O 2.77, O 2.83", "guest's_Bader_charge_e": 1.74, "cell's_moment_μB": 0, "atoms_within_3.6_Å_of_the_guest_xyz": "O 0.65 2.03 -0.93; O 2.37 -1.13 0.15; O -0.94 -2.36 0.75; O 1.93 0.67 1.83; O -1.95 -0.40 1.93; O -1.31 -1.87 -1.67; O -1.99 2.07 1.53; Si -1.45 -1.95 2.25; O -3.33 0.49 -0.16; Si -2.97 0.77 1.41; O -0.71 0.07 -3.32; Si 3.16 -0.28 1.32; Si -1.47 -3.11 -0.59"}, "cell 2": {"from_its_crystal_eV": -2.84, "charge_correction_in_that_eV": 1.66, "film's_bonds_changed": "none", "neighbours_Å": "O 2.46, O 2.58, O 2.66, O 2.72, O 2.73, O 3.08, O 3.17", "guest's_Bader_charge_e": 1.75, "cell's_moment_μB": 0, "atoms_within_3.6_Å_of_the_guest_xyz": "O 0.98 -2.23 -0.29; O -0.20 -0.55 -2.52; O -2.10 -1.25 1.06; O 0.64 0.15 2.64; O 2.12 1.52 -0.80; O -1.35 2.77 -0.18; O 0.12 2.55 1.89; O 3.12 -0.22 0.72; O -2.97 1.19 0.92; O -2.58 0.35 -2.23; O -0.29 -2.26 2.59; Si 0.95 -1.40 3.12"}, "cell 3": {"from_its_crystal_eV": -3.46, "charge_correction_in_that_eV": 1.66, "film's_bonds_changed": {"broken": {"Si–O": 1}, "made": {"Si–O": 1}}, "neighbours_Å": "O 2.34, O 2.37, O 2.52, O 2.62, O 2.66, O 2.70, O 3.20", "guest's_Bader_charge_e": 1.71, "cell's_moment_μB": 0, "atoms_within_3.6_Å_of_the_guest_xyz": "O 1.74 0.75 1.38; O -1.35 0.64 1.84; O -0.65 0.28 -2.42; O 1.37 1.61 -1.54; O 0.99 -2.47 0.18; O -1.61 -2.14 0.36; O -0.42 3.17 0.23; O 0.11 -1.02 3.04; P -1.29 -0.33 2.96; Si 0.48 1.40 -2.91; Si -0.43 -3.29 0.37; O 3.31 -0.07 -1.11; Si 2.99 1.50 -1.26; P 2.60 1.93 1.52"}}}}, "charges_with_no_value": {"+1": "In r²SCAN an electron lies in the film, away from the guest, in most or all of the cells."}, "run_times": ["the guest's starting places, by geometry alone, 3 runs: 21 to 27 s each on 4 vCPUs (Intel Xeon).", "relaxations with a learned potential, and not DFT, 18 runs (111 atoms): 6 to 42 s each on one shared H100.", "relaxations at each charge, in r²SCAN at the searches' cutoff, in our DFT code, 3 runs (111 atoms): 1,154 to 1,891 s each on 8 vCPUs (Intel Xeon).", "single points in r²SCAN, then r²SCAN+rVV10, then PBEsol, with the search for lower states, in our DFT code, 9 runs (110 to 111 atoms): 50 to 226 s each on 8 vCPUs (AMD EPYC, AMD EPYC 9755, Intel Xeon).", "single points in HSE06, then DD-PBE0, with the search for lower states, in our DFT code, 3 runs (110 atoms): 14 to 17 s each on one H200.", "relaxations of the film with the guest taken out, in r²SCAN at the searches' cutoff, in our DFT code, 4 runs (110 atoms): 125 to 419 s each on 4 vCPUs (AMD EPYC, AMD EPYC 9755, Intel Xeon).", "single points in r²SCAN, with the search for lower states, in our DFT code, 3 runs (110 atoms): 48 to 110 s each on 8 vCPUs (AMD EPYC 9755, Intel Xeon).", "single points in HSE06, then DD-PBE0, with the search for lower states, in our DFT code, 6 runs (111 atoms): 15 to 20 s each on one H100.", "relaxations at each charge, in r²SCAN at the searches' cutoff, in our DFT code, 2 runs (111 atoms): 43 to 101 s each on 4 vCPUs (AMD EPYC 9755).", "the free atom in r²SCAN, in our DFT code (1 atoms): 42 s on 8 vCPUs (AMD EPYC).", "the free atom in r²SCAN+rVV10, in our DFT code (1 atoms): 44 s on 8 vCPUs (AMD EPYC).", "the free atom in PBEsol, in our DFT code (1 atoms): 8 s on 8 vCPUs (AMD EPYC).", "the free atom in HSE06, in our DFT code (1 atoms): 36 s on 8 vCPUs (AMD EPYC).", "the free atom in DD-PBE0, in our DFT code (1 atoms): 116 s on 8 vCPUs (Intel Xeon).", "the guest's own crystal, relaxed in r²SCAN, in our DFT code (1 atoms): 41 s on 8 vCPUs (AMD EPYC).", "the guest's own crystal, relaxed in r²SCAN+rVV10, in our DFT code (1 atoms): 44 s on 8 vCPUs (AMD EPYC).", "the guest's own crystal, relaxed in PBEsol, in our DFT code (1 atoms): 12 s on 8 vCPUs (AMD EPYC)."]}